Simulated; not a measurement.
{"formula": "Sr2AgCuS2F2", "space_group": "P-4m2", "property": "electronic permittivity and Born charges", "method": {"name": "HSE06 perturbation theory, with the ions held, on the structure from r²SCAN", "program": "dft", "known_error": "In our tests of HSE06 on 19 crystals without moments, the electronic permittivity was typically 2% from the measured one, and at worst 35% too low."}, "notes": ["The indices and the reflectance, at normal incidence, hold well below the gap and above the vibrations, and the polarisability is by Clausius and Mossotti's relation. A single permittivity is a mean over directions, and the single index and the reflectance follow from the mean electronic permittivity. The principal indices are listed lowest first, and the birefringence is their spread.", "Tensors have x along a and y in the plane of a and b, and a Born tensor is that of the atom at its site's listed position, with a row for each direction of the field. An element's sites are numbered in the structure's order.", "The remaining notes are on the crystal's structure and ground state.", "r²SCAN puts Cu's and Ag's filled d levels too high, so such a compound's gap is typically 0.6 to 1.1 eV too narrow, and can close."], "caution": "Some of these results are doubtful; see the notes after them.", "structure": {"cell": {"a": 4.007, "c": 8.908}, "sites": [["Ag", "1a", 0, 0, 0], ["Sr", "2g", 0, 0.5, 0.3386], ["Cu", "1b", 0.5, 0.5, 0], ["S", "2g", 0, 0.5, 0.8206], ["F", "1c", 0.5, 0.5, 0.5], ["F", "1d", 0, 0, 0.5]], "relaxed_in": "r²SCAN", "starting_structure": "a calculated one from the Open Quantum Materials Database"}, "values": {"electronic_permittivity": 4.5, "refractive_index": 2.12, "principal_refractive_indices": [1.957, 2.199, 2.199], "birefringence": 0.242, "reflectance_below_the_gap": 0.129, "electronic_polarisability_Å3_per_formula_unit": 18.4, "electronic_permittivity_tensor": [[4.83, 0, 0], [0, 4.83, 0], [0, 0, 3.83]], "born_charges_e": [{"site": "Ag", "mean": 0.83, "tensor": [[1.01, 0, 0], [0, 1.01, 0], [0, 0, 0.47]]}, {"site": "Sr", "mean": 2.8, "tensor": [[2.62, 0, 0], [0, 2.63, 0], [0, 0, 3.13]]}, {"site": "Cu", "mean": 0.94, "tensor": [[1.14, 0, 0], [0, 1.14, 0], [0, 0, 0.52]]}, {"site": "S", "mean": -2.09, "tensor": [[-2.43, 0, 0], [0, -2.35, 0], [0, 0, -1.48]]}, {"site": "F1", "mean": -1.59, "tensor": [[-1.31, 0, 0], [0, -1.31, 0], [0, 0, -2.15]]}, {"site": "F2", "mean": -1.59, "tensor": [[-1.31, 0, 0], [0, -1.31, 0], [0, 0, -2.16]]}]}, "ground_state": {"method": "r²SCAN", "program": "dft", "energy_above_hull_meV_per_atom": 34, "magnetic_order": "none"}, "notes_on_the_results": {"notes": ["The structure's stability wasn't tested in HSE06. In r²SCAN a vibration at Γ is imaginary, at 66i cm⁻¹."]}, "run_times": {"this_property": ["HSE06 single point (8 atoms, 32 k-points): 15 s on 16 vCPUs (Intel Xeon).", "HSE06 DFPT permittivity and Born charges with their ground state (8 atoms, 32 k-points, 128-point k-mesh for the field's response in a reduced basis, 864-point k-mesh for the sum of the electric susceptibility, 18-point k-mesh for the exact exchange in that response): 8.6 min on 32 vCPUs (Intel Xeon).", "Together these used 4.6 vCPU-hours."]}}